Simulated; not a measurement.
{"formula": "EuRhIn2", "space_group": "Cmcm", "property": "Bader charges", "method": {"name": "r²SCAN, with Bader's analysis of the density", "program": "our DFT code", "known_error": "In our tests on over 100 crystals, our DFT code's and VASP's mean charges of an element differed by 0.01 e in the median, and by about 0.3 e at most, in perchlorates, where our DFT code's match a calculation with all the electrons."}, "notes": ["A Bader charge is not an oxidation state: in a salt it's usually smaller, and in an alloy it also counts how the atoms share the space.", "Our own script averages the atoms' charges, and gives any maximum of the density on a bond between two like atoms of a non-metal or metalloid to those atoms.", "Electrons between the atoms, as in an electride, count as an atom's unless the density has a maximum there.", "The remaining notes are on the crystal's structure and ground state.", "r²SCAN puts Eu's filled 4f levels too high, which narrows the gap of a compound of divalent Eu or closes it, and its volume can be 5% too small. It also binds trivalent Eu too weakly, by about 0.6 eV for each Eu atom beyond its usual error, in our test against measurement.", "r²SCAN can choose the wrong magnetic order in a metal."], "caution": "The crystal's structure or ground state is in some doubt; see the notes after the results.", "structure": {"cell": {"a": 4.379, "b": 10.414, "c": 8.023}, "sites": [["Eu", "4c", 0, 0.0625, 0.25], ["Rh", "4c", 0, 0.7848, 0.25], ["In", "8f", 0, 0.3494, 0.052]], "relaxed_in": "r²SCAN", "starting_structure": "a calculated one from the Materials Project"}, "values": {"mean_charges_e": {"Eu": 1.27, "Rh": -1.18, "In": -0.04}, "mean_basin_volumes_Å3": {"Eu": 20.5, "Rh": 23.3, "In": 23.9}}, "ground_state": {"method": "r²SCAN", "program": "our DFT code", "energy_above_hull_meV_per_atom": 0, "magnetic_order": "ferromagnetic"}, "notes_on_the_results": {"notes": ["The remaining notes are on the crystal's structure and ground state.", "Learned potentials relaxed some other structures of this formula and put them higher, and DFT didn't calculate them, so one may still be lower."]}, "run_times": {"this_property": ["Our DFT code, r²SCAN single point with Bader charges (8 atoms, 576 k-points, spin-polarised): 88 s on 16 vCPUs (Intel Xeon)."]}}